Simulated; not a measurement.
{"material": "amorphous Si₀.₉Hf₀.₁O₂ on GaP", "family": "amorphous insulators on silicon, germanium and other cubic channels", "design": {"channel": "GaP", "host": "Si", "guest": "Hf", "share": 0.1, "nitrogen": 0}, "what": "one cell of amorphous Si₀.₉Hf₀.₁O₂", "formula": "Hf4O76Si34", "method": "Quenched from the melt with the learned potential PET-MAD, which also gave the vibrations, and relaxed with its cell in r²SCAN (our DFT code). The gap with vibrations is from one snapshot, so its difference from the gap at rest is noisy. A gap is at Γ. It passes over one filled level for every 20 anions, and up to as many empty ones that are spread over fewer than ten atoms. The optical permittivity is from r²SCAN in VASP.", "check_against_measurements": {"summary": "This method failed its check, against internal photoemission from one group on 12 channels and photoemission from seven groups on silicon. Between channels, a change in the insulator's conduction edge over the channel's valence edge was 0.68 eV off (root mean square), where 0.5 was allowed and predicting no change gives 0.70. A change of insulator was 0.69 eV off for electrons, against 0.64, and 0.87 for holes, against 0.92. Without silica, both were about twice as far off as predicting no change. Against internal photoemission, the conduction edges of insulators other than silica lay 0.5 eV too low on silicon, on average, and 0.5 eV too high on germanium. Barriers for holes were 0.7 eV too high on average, and Al₂O₃'s and HfO₂'s on silicon 0.9 to 2.3 eV too high. Nine of the alloy channels weren't compared, SiGe among them. The channel's gap, which the barrier for electrons subtracts, is unchecked, as are the density, the permittivity and the bonds.", "properties": {}}, "caveats": ["By our own rule, a cell is partly crystallised if its cations' strongest Bragg peak is over half a perfect crystal's. Glassy ones have 0.15 to 0.4 of it, and some lie between.", "The hybrid's gaps of these glasses can miss those of real films by about 2 eV either way. Silica's is 9.9 eV against a measured 8.9 (Afanas'ev and Stesmans, 2000)."], "quench_ps": 13.8, "partly_crystallised": false, "density_g_cm3": 2.808, "optical_permittivity_zz": 2.258, "gap_ev": {"r2scan": 5.839, "hse06": 6.954, "dielectric_dependent_pbe0": 9.696, "dielectric_dependent_pbe0_with_vibrations": 9.362}, "cations": {"Hf": {"anions_around": 4.75, "median_bond_angstrom": 1.959}, "Si": {"anions_around": 4.0, "median_bond_angstrom": 1.623}}, "largest_force_left_ev_angstrom": 0.022, "structure_from_learned_potential": {"lattice_angstrom": [[11.974, 0.0, 0.0], [0.0, 11.974, 0.0], [0.0, 0.0, 11.974]], "sites_fractional": [["O", 0.7672, 0.8287, 0.2223], ["Hf", 0.0031, 0.0476, 0.0357], ["O", 0.386, 0.9831, 0.0887], ["O", 0.1368, 0.1952, 0.6027], ["Si", 0.5218, 0.0848, 0.8663], ["O", 0.579, 0.8724, 0.1299], ["O", 0.568, 0.6662, 0.5787], ["O", 0.5954, 0.685, 0.2349], ["Si", 0.2722, 0.7335, 0.2107], ["O", 0.9623, 0.3839, 0.2018], ["O", 0.9874, 0.8734, 0.2558], ["Si", 0.4027, 0.3872, 0.2171], ["O", 0.3059, 0.3309, 0.5512], ["Si", 0.2683, 0.8608, 0.6092], ["O", 0.0457, 0.9993, 0.6582], ["O", 0.3847, 0.7967, 0.5816], ["Si", 0.9697, 0.7951, 0.9042], ["Si", 0.2816, 0.4071, 0.012], ["O", 0.1702, 0.1044, 0.7994], ["Si", 0.4888, 0.5275, 0.9531], ["O", 0.9655, 0.1833, 0.7396], ["O", 0.101, 0.4829, 0.3352], ["O", 0.2799, 0.1587, 0.4249], ["O", 0.547, 0.1939, 0.9438], ["O", 0.2242, 0.6378, 0.5319], ["Si", 0.0212, 0.371, 0.3255], ["O", 0.7235, 0.538, 0.8951], ["O", 0.793, 0.2962, 0.8277], ["Si", 0.8882, 0.7258, 0.5263], ["O", 0.3904, 0.087, 0.8329], ["O", 0.5436, 0.5633, 0.0683], ["Si", 0.8637, 0.8465, 0.312], ["O", 0.1104, 0.5439, 0.7743], ["O", 0.7729, 0.7203, 0.5963], ["O", 0.3749, 0.3229, 0.3296], ["O", 0.1034, 0.2614, 0.3293], ["O", 0.4917, 0.2388, 0.4888], ["Si", 0.6939, 0.6105, 0.5802], ["Si", 0.1756, 0.1427, 0.3392], ["O", 0.7724, 0.4687, 0.2714], ["O", 0.1979, 0.3458, 0.7512], ["Si", 0.2105, 0.7908, 0.8323], ["Si", 0.9421, 0.9136, 0.6685], ["O", 0.1709, 0.6448, 0.1873], ["Hf", 0.6737, 0.0175, 0.6288], ["Si", 0.078, 0.1223, 0.6996], ["O", 0.1855, 0.7954, 0.6983], ["O", 0.3015, 0.731, 0.3429], ["O", 0.9443, 0.1764, 0.9521], ["O", 0.715, 0.7088, 0.0471], ["O", 0.5987, 0.0792, 0.7586], ["Si", 0.4809, 0.2964, 0.9944], ["O", 0.9917, 0.3712, 0.843], ["O", 0.5084, 0.6132, 0.8533], ["Si", 0.4892, 0.9096, 0.0375], ["Si", 0.9203, 0.2562, 0.8452], ["O", 0.539, 0.4022, 0.9183], ["O", 0.9527, 0.6017, 0.2297], ["O", 0.9591, 0.8339, 0.562], ["Si", 0.3656, 0.2619, 0.4502], ["Si", 0.4461, 0.7339, 0.8526], ["O", 0.2597, 0.9132, 0.8658], ["Si", 0.5152, 0.7863, 0.6167], ["Si", 0.9787, 0.0049, 0.3009], ["O", 0.0884, 0.6996, 0.3771], ["O", 0.3143, 0.7053, 0.8405], ["O", 0.2861, 0.4032, 0.1473], ["O", 0.2007, 0.856, 0.4927], ["O", 0.9119, 0.3845, 0.4122], ["O", 0.2953, 0.983, 0.6616], ["O", 0.3485, 0.2964, 0.9664], ["O", 0.0798, 0.0528, 0.3766], ["Si", 0.6663, 0.772, 0.1562], ["Si", 0.4937, 0.613, 0.1839], ["O", 0.7422, 0.547, 0.4689], ["O", 0.9481, 0.9019, 0.985], ["O", 0.958, 0.6153, 0.5557], ["O", 0.8949, 0.6866, 0.9316], ["O", 0.6886, 0.3417, 0.4429], ["Si", 0.0778, 0.6057, 0.2795], ["O", 0.5543, 0.9835, 0.9469], ["Si", 0.618, 0.2683, 0.5351], ["Hf", 0.681, 0.4099, 0.7894], ["O", 0.3565, 0.5117, 0.9706], ["Si", 0.7903, 0.614, 0.9819], ["O", 0.857, 0.7438, 0.3965], ["Si", 0.8792, 0.4924, 0.1904], ["O", 0.4549, 0.798, 0.9698], ["O", 0.1641, 0.0231, 0.0437], ["O", 0.4559, 0.5057, 0.2561], ["O", 0.1036, 0.4112, 0.5672], ["Si", 0.1153, 0.4219, 0.8311], ["O", 0.2382, 0.0851, 0.2308], ["O", 0.9458, 0.8363, 0.7784], ["Si", 0.2796, 0.0245, 0.7913], ["O", 0.2363, 0.8592, 0.1754], ["O", 0.8252, 0.978, 0.6667], ["O", 0.839, 0.5202, 0.0676], ["O", 0.4893, 0.3246, 0.1276], ["Si", 0.2571, 0.9882, 0.1354], ["O", 0.6791, 0.1478, 0.5363], ["O", 0.8611, 0.9749, 0.3676], ["Hf", 0.1005, 0.5666, 0.6109], ["O", 0.161, 0.4185, 0.9588], ["O", 0.9651, 0.0818, 0.1905], ["Si", 0.7802, 0.4333, 0.4034], ["O", 0.5072, 0.8009, 0.7535], ["O", 0.7092, 0.5236, 0.679], ["O", 0.3863, 0.6904, 0.1536], ["Si", 0.1883, 0.3195, 0.617], ["O", 0.5862, 0.8908, 0.5715], ["O", 0.103, 0.7612, 0.9064], ["Si", 0.2059, 0.7319, 0.4374], ["O", 0.6128, 0.3238, 0.6582]]}, "structure_after_r2scan": {"lattice_angstrom": [[11.783, 0.188, 0.242], [0.188, 11.827, -0.238], [0.242, -0.238, 12.254]], "sites_fractional": [["O", 0.7562, 0.8375, 0.2348], ["Hf", 0.9951, 0.0545, 0.0345], ["O", 0.3827, 0.9745, 0.0716], ["O", 0.1443, 0.1873, 0.6121], ["Si", 0.521, 0.0771, 0.8694], ["O", 0.5776, 0.8737, 0.1223], ["O", 0.5719, 0.6584, 0.5755], ["O", 0.5901, 0.6909, 0.2361], ["Si", 0.2674, 0.7401, 0.2108], ["O", 0.9737, 0.3844, 0.1953], ["O", 0.9821, 0.8723, 0.2509], ["Si", 0.3915, 0.3938, 0.2185], ["O", 0.3053, 0.328, 0.5527], ["Si", 0.2676, 0.8559, 0.6126], ["O", 0.0479, 0.9943, 0.6708], ["O", 0.387, 0.7894, 0.581], ["Si", 0.968, 0.7945, 0.9026], ["Si", 0.2765, 0.4159, 0.0175], ["O", 0.1665, 0.1036, 0.8087], ["Si", 0.4936, 0.5226, 0.9599], ["O", 0.966, 0.1894, 0.7454], ["O", 0.1029, 0.4876, 0.331], ["O", 0.2848, 0.1591, 0.4151], ["O", 0.5419, 0.1793, 0.958], ["O", 0.219, 0.6335, 0.5213], ["Si", 0.0281, 0.3735, 0.3162], ["O", 0.7285, 0.5381, 0.8986], ["O", 0.7876, 0.3037, 0.8277], ["Si", 0.8905, 0.729, 0.5228], ["O", 0.3885, 0.0827, 0.8387], ["O", 0.5511, 0.5647, 0.0685], ["Si", 0.8585, 0.8532, 0.3154], ["O", 0.1029, 0.5492, 0.7731], ["O", 0.7743, 0.7227, 0.5966], ["O", 0.3677, 0.3339, 0.3311], ["O", 0.112, 0.2632, 0.3211], ["O", 0.4957, 0.2457, 0.477], ["Si", 0.7023, 0.6083, 0.5809], ["Si", 0.1827, 0.1426, 0.3305], ["O", 0.7749, 0.4639, 0.2693], ["O", 0.1967, 0.3477, 0.7538], ["Si", 0.2132, 0.7837, 0.8304], ["Si", 0.9428, 0.9101, 0.676], ["O", 0.1695, 0.6483, 0.1878], ["Hf", 0.6738, 0.0186, 0.6305], ["Si", 0.0804, 0.1202, 0.7079], ["O", 0.1879, 0.7868, 0.7004], ["O", 0.2959, 0.7385, 0.3393], ["O", 0.9354, 0.1848, 0.9552], ["O", 0.7243, 0.7082, 0.0579], ["O", 0.5982, 0.0854, 0.7609], ["Si", 0.4777, 0.2927, 0.9998], ["O", 0.9891, 0.3785, 0.8552], ["O", 0.5131, 0.5913, 0.8501], ["Si", 0.4927, 0.8982, 0.0261], ["Si", 0.9165, 0.2644, 0.8515], ["O", 0.5424, 0.3925, 0.9253], ["O", 0.9494, 0.6037, 0.2318], ["O", 0.9626, 0.8335, 0.5653], ["Si", 0.3663, 0.2656, 0.4441], ["Si", 0.4508, 0.7172, 0.8476], ["O", 0.2628, 0.9065, 0.8644], ["Si", 0.517, 0.781, 0.6173], ["Si", 0.9774, 0.0075, 0.2958], ["O", 0.0826, 0.7078, 0.3767], ["O", 0.3173, 0.6928, 0.8367], ["O", 0.2746, 0.4088, 0.1504], ["O", 0.1983, 0.8557, 0.5022], ["O", 0.9171, 0.3806, 0.4029], ["O", 0.295, 0.9784, 0.6682], ["O", 0.3451, 0.3003, 0.9698], ["O", 0.0849, 0.0524, 0.3619], ["Si", 0.6648, 0.7762, 0.1619], ["Si", 0.4919, 0.6179, 0.1822], ["O", 0.7492, 0.544, 0.468], ["O", 0.9422, 0.9082, 0.9801], ["O", 0.9615, 0.614, 0.5447], ["O", 0.8994, 0.6836, 0.9319], ["O", 0.6953, 0.3365, 0.4391], ["Si", 0.0751, 0.6106, 0.2795], ["O", 0.5572, 0.966, 0.9319], ["Si", 0.6191, 0.2708, 0.5308], ["Hf", 0.6782, 0.419, 0.7852], ["O", 0.3595, 0.5176, 0.9865], ["Si", 0.7973, 0.6102, 0.9852], ["O", 0.8536, 0.7544, 0.4004], ["Si", 0.8827, 0.4914, 0.1877], ["O", 0.4639, 0.7798, 0.9644], ["O", 0.1581, 0.0246, 0.0429], ["O", 0.4457, 0.5144, 0.2511], ["O", 0.0999, 0.4074, 0.5752], ["Si", 0.1122, 0.4309, 0.8346], ["O", 0.2482, 0.0906, 0.2193], ["O", 0.9454, 0.8282, 0.7783], ["Si", 0.279, 0.0204, 0.797], ["O", 0.2288, 0.8652, 0.1754], ["O", 0.8237, 0.9786, 0.677], ["O", 0.8469, 0.5163, 0.067], ["O", 0.482, 0.325, 0.1298], ["Si", 0.2547, 0.9881, 0.1263], ["O", 0.6771, 0.1452, 0.5374], ["O", 0.8604, 0.9846, 0.3706], ["Hf", 0.0988, 0.5676, 0.6118], ["O", 0.1611, 0.4369, 0.9575], ["O", 0.9579, 0.0829, 0.19], ["Si", 0.7838, 0.4285, 0.3973], ["O", 0.5085, 0.7856, 0.7515], ["O", 0.7239, 0.5275, 0.6793], ["O", 0.3863, 0.6995, 0.1507], ["Si", 0.1875, 0.3159, 0.623], ["O", 0.5858, 0.8892, 0.5805], ["O", 0.1037, 0.7606, 0.9059], ["Si", 0.2006, 0.7332, 0.4368], ["O", 0.6118, 0.3339, 0.6514]]}, "run_times": ["r²SCAN and HSE06 on the channel's crystal in our DFT code (8 atoms): 15 s on 16 vCPUs (AMD EPYC).", "melt, quench and vibrations of the glass with PET-MAD, 6 runs (114 atoms): 2,569 to 2,647 s each on 4 vCPUs (AMD EPYC).", "r²SCAN relaxation of the glass in our DFT code, 6 runs (114 atoms): 123 to 323 s each on 16 vCPUs (AMD EPYC, Intel Xeon).", "levels of the glass in our DFT code, once with HSE06 and twice with dielectric-dependent PBE0, 6 runs (114 atoms): 223 to 369 s each on 16 vCPUs (AMD EPYC, Intel Xeon).", "melt and quench of the insulator on the channel with PET-MAD, 10 runs (232 atoms): 702 to 1,213 s each on 16 vCPUs (Intel Xeon).", "r²SCAN relaxation of the stack in our DFT code, 10 runs (232 atoms): 145 to 321 s each on 16 vCPUs (AMD EPYC, Intel Xeon)."]}